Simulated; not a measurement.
{"formula": "V2NiAu", "space_group": "P4/mmm", "property": "optical response and colour of a metal", "method": {"name": "r²SCAN", "program": "dft", "known_error": "In our tests on 21 metals, its reflectance near 633 nm missed the measured one by 4 percentage points in the median, but by 19 to 28 in copper, TiN and AuAl₂, and in an earlier test by 38 in VN."}, "notes": ["The spectrum is that of independent particles, without local fields or spin–orbit coupling. The free electrons' damping isn't calculated, but taken as 0.1 eV. The transitions between bands are smeared by 0.1 eV, and their lifetimes, which would smooth peaks and dips, are left out.", "A reflectance is a flat surface's at normal incidence, and the colour is that of its mirror reflection in daylight. They and ε are means over polarisations. The film is free-standing and has that mean ε, and the sunlight is AM1.5G. The sphere is far smaller than the wavelength, and a value for a range is a mean over photon energy.", "r²SCAN puts the filled d bands of Au too high, so any transitions from them begin too low, in a true metal by some tenths of an eV. These are the figures of the magnetic order that is given, and can change much with that order. The plasma energy and colour can be far off if the moments are false.", "The lowest plasmon is taken as the first energy at which ε₁ rises through zero with an ε₂ under 2, or under 5 if that zero is sharp. The strongest peak of energy loss can lie far higher. Over 8 eV ε₁ often grazes zero, so the plasmon can be many eV wide, and another zero could have counted. Its energy hasn't been tested against measurement.", "The remaining notes are on the crystal's structure and ground state.", "r²SCAN can give a metal moments that are too large, or that the real one lacks, and can choose the wrong order."], "structure": {"cell": {"a": 3.686, "c": 4.016}, "sites": [["V", "2e", 0, 0.5, 0.5], ["Ni", "1a", 0, 0, 0], ["Au", "1c", 0.5, 0.5, 0]], "relaxed_in": "r²SCAN", "starting_structure": "a calculated one from the Alexandria database"}, "values": {"unscreened_plasma_energy_of_free_electrons_eV": 3.67, "least_unscreened_plasma_energy_over_polarisations_eV": 3.48, "polarisation_of_plasmon_and_onset": "none, as they are those of the mean ε", "lowest_plasmon_eV": 12.78, "interband_onset_eV": null, "reflectance_percent": {"450 nm": 58, "550 nm": 57, "633 nm": 56, "650 nm": 56}, "permittivity_at_633_nm": {"ε1": 3.4, "ε2": 26}, "interband_ε2": {"0.5 eV": 76, "0.75 eV": 69, "1 eV": 38, "1.25 eV": 32, "1.5 eV": 32, "2 eV": 26, "3 eV": 21, "5 eV": 5.9}, "colour_CIELAB": {"L*": 80, "a*": 1, "b*": -1, "C*": 1}, "sunlight_absorbed_by_an_opaque_piece_percent": 39, "daylight_through_a_10_nm_film_percent": 16, "width_of_hyperbolic_range_eV": 0.0, "absorption_of_a_small_sphere_in_water_um2_per_um3": {"400 to 700 nm": 11, "700 to 1350 nm": 4.5}, "mean_interband_ε2_from_800_to_2500_nm": 49}, "ground_state": {"method": "r²SCAN", "program": "dft", "energy_above_hull_meV_per_atom": 75, "magnetic_order": "antiferromagnetic"}, "notes_on_the_results": {"notes": ["The free electrons' plasma energy is 3.67 eV (3.8 across c and 3.5 along c). The mean ε₁ first rises through zero at 0.43 eV, but with an ε₂ of 84 that is too damped to count as a plasmon. The lowest zero that is sharp, or has little loss, is the plasmon at 12.78 eV. By axis, the lowest plasmons are: none under 8 eV (a zero at 0.44 eV is too damped) across c and 5.34 eV (a zero at 0.36 eV is too damped) along c.", "Up to 8 eV, the mean ε₂ of the transitions between bands has a local peak of 87 at 0.6 eV. It is already over 1 at 0.3 eV, the lowest energy that is looked at, so no onset is given. A clear window, in which it stays under 1 just above the plasmon, is looked for only where the plasmon lies under 5 eV.", "At 633 nm, depending on the polarisation, it reflects 58% across c and 53% along c, a contrast of 5 points.", "The absorption of a small sphere of it in water has no strong, clear peak between 0.5 and 5 eV, but rises to 87 μm² per μm³ by 5 eV. The sphere's plasmon needs ε₁ near −3.5 and a small ε₂.", "From 1.03 eV to 1.64 eV, ε₁ is negative for one polarisation and positive for another, and that is the widest of several such stretches. But to count as hyperbolic it has to be larger in size than ε₂ in both, and no such range is 0.05 eV wide. Within that stretch it comes nearest at 1.48 eV, where ε is 7.8 + 37i across c and −5.1 + 24i along c."]}, "run_times": {"this_property": ["r²SCAN single point with independent-particle optics (4 atoms, 3,718 k-points, 1,859-point k-mesh for the optics, 66 bands, k·p interpolation between the k-points, spin-polarised): 49 s on 16 vCPUs (AMD EPYC)."]}}